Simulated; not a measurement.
{"material": "amorphous Y₆₅Zr₁₉Hf₁₀Ta₆ oxide", "nominal_atomic_percent": {"Hf": 3.7, "O": 63.03, "Ta": 2.22, "Y": 24.03, "Zr": 7.02}, "how_its_cells_were_made": "The learned potential PET-MAD-S 1.6 cooled 6 melts of about 100 atoms (starting temperature 3500 to 4300 K) at 85 to 700 K/ps, with its pressure corrected to DFT's, to 45% of their starting temperature, and then to 300 K in a few ps. VASP, in r²SCAN+rVV10 without spin, then relaxed each glass's atoms and volume at 0 K. Springs kept the hot anions from pairing. So fast a quench leaves more disorder than a real glass has, and the composition may really crystallise or unmix.", "cell": "Number 4 of 6. One cell's values scatter about the glass's.", "atoms_in_the_cell": {"Hf": 4, "O": 63, "Ta": 2, "Y": 24, "Zr": 7}, "structure": {"method": "A learned potential's quench, last relaxed in r²SCAN+rVV10 by our DFT code.", "cubic_cell_side_angstrom": 11.023, "positions_angstrom": {"Hf": [[0.77, 5.97, 9.61], [6.09, 1.5, 1.92], [5.72, 1.79, 8.39], [8.04, 4.58, 3.31]], "O": [[4.01, 10.12, 5.05], [1.72, 2.76, 0.58], [2.6, 5.2, 9.42], [5.74, 4.69, 10.91], [2.12, 2.36, 8.62], [8.81, 3.52, 4.93], [7.91, 5.72, 1.56], [0.1, 5.47, 0.38], [9.68, 8.77, 2.87], [3.55, 9.68, 9.74], [9.6, 2.52, 0.14], [7.06, 0.43, 0.45], [2.89, 5.22, 1.31], [5.13, 7.09, 9.57], [8.4, 0.4, 2.79], [3.83, 6.85, 3.42], [10.34, 8.58, 5.79], [4.57, 2.78, 1.74], [6.41, 10.87, 8.76], [9.88, 1.59, 8.19], [1.65, 5.88, 5.91], [1.84, 4.3, 3.53], [3.91, 8.66, 7.31], [4.68, 5.77, 6.87], [7.16, 8.69, 10.6], [6.15, 4.78, 3.98], [1.8, 7.17, 8.04], [0.45, 0.17, 2.62], [9.39, 9.82, 8.76], [3.73, 0.49, 7.25], [7.87, 6.02, 9.87], [6.88, 8.59, 2.5], [10.5, 7.35, 8.56], [4.4, 1.27, 10.1], [9.72, 8.15, 0.03], [5.99, 1.11, 3.82], [4.47, 8.09, 1.01], [10.86, 4.37, 8.81], [7.62, 2.97, 2.04], [1.81, 8.4, 5.64], [2.52, 9.32, 2.46], [1.76, 7.69, 10.7], [1.38, 10.17, 8.02], [6.26, 1.58, 6.5], [1.41, 0.3, 10.6], [3.78, 3.47, 5.37], [10.13, 4.89, 2.74], [4.6, 3.46, 8.49], [7.96, 10.29, 5.87], [4.72, 10.91, 1.7], [5.91, 8.09, 5.14], [7.26, 2.61, 9.32], [10.97, 2.63, 2.88], [2.7, 1.42, 3.68], [7.33, 7.77, 7.53], [1.28, 10.89, 5.46], [0.7, 3.11, 5.94], [10.18, 5.8, 6.44], [10.04, 0.95, 5.13], [7.51, 4.68, 7.29], [8.38, 6.39, 4.32], [0.9, 7.14, 2.75], [9.86, 10.92, 0.26]], "Ta": [[2.68, 9.99, 6.44], [0.34, 7.21, 6.72]], "Y": [[5.95, 5.23, 8.68], [8.43, 0.66, 9.67], [3.6, 7.08, 5.61], [9.93, 6.82, 1.78], [4.38, 1.44, 5.19], [10.23, 10.67, 6.83], [0.29, 2.44, 9.77], [4.03, 4.39, 3.3], [4.84, 9.05, 3.13], [0.18, 9.48, 10.1], [9.4, 3.7, 7.19], [2.53, 0.53, 1.72], [6.15, 9.52, 6.92], [8.18, 8.55, 4.43], [6.73, 6.0, 5.78], [3.75, 3.65, 10.74], [5.41, 10.1, 10.75], [0.07, 4.79, 4.69], [6.23, 6.84, 0.56], [7.94, 4.05, 0.03], [2.76, 4.08, 7.19], [7.91, 1.3, 4.89], [0.66, 9.23, 3.7], [8.36, 9.61, 1.28]], "Zr": [[9.87, 1.29, 1.82], [2.64, 7.3, 1.69], [0.83, 1.7, 4.47], [3.36, 7.76, 9.23], [8.46, 7.82, 9.2], [0.97, 4.2, 1.77], [2.76, 0.53, 9.15]]}}, "density": {"method": "The volume that VASP's r²SCAN+rVV10 gave after the learned potential's quench.", "known_error": "It was 4% from the measured density (root mean square) in 45 oxide glasses and dense films.", "g_per_cm3": 6.02}, "thermal_conductivity": {"method": "Calculated by the harmonic theory of Allen and Feldman, in r²SCAN+rVV10 without spin, by our plane-wave PAW DFT code. That relaxed the cell's atoms again at its volume, to 0.003 eV/Å, and found its force constants by perturbation theory, at 500 eV and Γ. They were interpolated to 4×4×4 wavevectors, with the long-ranged forces of the Born charges. A mode's diffusivity sums its couplings to the others by the heat flux, and we gave that sum's delta function a Gaussian's standard deviation of 1 meV, which is four spacings of the lower half of the modes. The modes have Bose–Einstein statistics, and the structure is frozen at every temperature. Anharmonicity, the long free paths of sound waves, any electrons' heat and a film's interfaces are left out.", "known_error": "It usually reads low, and it failed its check on films. For about 55 bulk oxide glasses at room temperature, it gave a median 0.8 of the measured value, and 0.65 to 1.1 for eight in ten. About a quarter of those were measured as diffusivities, which we multiplied by our own heat capacities. For 19 oxide and nitride films the median was 0.8 too, but that range was 0.5 to 1.6, and it predicted the changes between one laboratory's films no better than assuming none. In–Zn and In–Ga–Zn oxides read 0.45 to 0.75, and no oxide of Hf or Zr could be checked. Other temperatures are nearly unchecked, and the cold values can be much lower still, as Si₃N₄'s was at 100 K.", "at_300_k_w_per_m_k": 0.955, "along_x_y_and_z_at_300_k_w_per_m_k": [0.996, 0.915, 0.954], "by_temperature_w_per_m_k": {"100 K": 0.498, "150 K": 0.685, "200 K": 0.811, "250 K": 0.897, "300 K": 0.955, "400 K": 1.02, "500 K": 1.06, "600 K": 1.08}}, "dielectric_response": {"method": "Perturbation theory in r²SCAN+rVV10 by our DFT code, on a shifted 2×2×2 mesh, with the ions' part from the harmonic modes at Γ. One soft mode can dominate that part in a cell.", "known_error": "These weren't themselves checked against measurements. In 356 oxide cells both constants were a median 2% above those of a method in VASP, whose static constant erred by about 25% against measured oxides. That one was 1.6 to 1.8 times too high for five of nine films with much La or Zr, and only 0.4 to 0.6 of the four highest measured constants, those of Nb₂O₅, SrTa₂O₆, LaLuO₃ and a bismuth borate.", "electronic_dielectric_constant": 4.21, "static_dielectric_constant": 23.3, "mean_born_charges_e": {"Hf": 4.79, "O": -2.5, "Ta": 5.68, "Y": 3.85, "Zr": 4.95}}, "notes_on_the_results": {"remarks": ["2 of the 6 melts showed Bragg peaks at first, and ended amorphous only when cooled again, faster."]}, "run_times": ["r²SCAN+rVV10 relaxation, perturbation theory with a field and Allen–Feldman sums in our DFT code (100 atoms): 673 s on 16 vCPUs (AMD EPYC)."]}